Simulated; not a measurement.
{"formula": "CaTa2O6", "space_group": "Pnma", "property": "relaxed structure and ground state", "method": {"name": "r²SCAN+D4", "program": "dft", "in_general": "The crystal is relaxed with density functional theory in a plane-wave PAW code, using r²SCAN+D4, with spin. That is r²SCAN, a meta-GGA functional, with the D4 correction for dispersion forces. DFT starts from a learned potential's guess (PET-MAD or PET-OMat) where that lies near the starting structure, and from the starting structure too where the guess goes far. A few collinear magnetic orders are tried wherever a moment survives, and the relaxation keeps the starting symmetry unless such an order lowers it. All this is at 0 K, for perfectly ordered crystals, without zero-point energy, spin–orbit coupling or a Hubbard U. D4 adds an attraction between pairs of atoms, whose strength goes by their elements, their numbers of neighbours and their estimated charges, and a term for triples. For many elements the pairs' strength can change abruptly with the number of neighbours, which put steps of up to 40 meV per atom in the energies of their measured crystals as we scaled the cells. Such steps turned up with Be, Na, Mg, K, Ca, Cr, Mn, Fe, Co, Ni, Rb, Sr, Tc, Ru, Pd, In, Sn, Cs, Ba, Eu, Re, Os, Tl and Pb, though seldom with some of them. Smaller ones, of up to about 7 meV per atom, also turned up with some of the other elements, most often Mo and W."}, "notes": ["The dispersion term of r²SCAN+D4 can change abruptly with an atom's number of neighbours. As we scaled measured crystals' cells, this put steps of up to 25 meV per atom in the energies of some with Ca. We didn't check this crystal or its elements' references for such a step. One could make its cell and energy wrong."], "values": {"volume_Å3_per_atom": 12.32, "density_g_per_cm3": 7.46, "formation_energy_eV_per_atom": -3.329, "band_gap_eV": 4.12, "least_direct_gap_eV": 4.12, "magnetic_order": "none"}, "structure": {"cell": {"a": 11.073, "b": 7.491, "c": 5.347}, "sites": [["Ca", "4c", 0.0419, 0.25, 0.0416], ["Ta", "8d", 0.1412, 0.5057, 0.5384], ["O", "4c", 0.1451, 0.25, 0.4473], ["O", "4c", 0.3781, 0.25, 0.1647], ["O", "8d", 0.0242, 0.541, 0.2708], ["O", "8d", 0.2119, 0.0616, 0.8715]], "relaxed_in": "r²SCAN+D4", "starting_structure": "a measured one from the Crystallography Open Database", "before_relaxation": {"space_group": "Pnma", "cell": {"a": 11.068, "b": 7.505, "c": 5.378}, "sites": [["Ca", "4c", 0.042, 0.25, 0.04], ["Ta", "8d", 0.1412, 0.5056, 0.5376], ["O", "4c", 0.146, 0.25, 0.467], ["O", "4c", 0.378, 0.25, 0.162], ["O", "8d", 0.024, 0.535, 0.275], ["O", "8d", 0.213, 0.049, 0.883]]}}, "measured": ["Measured at an unlisted temperature: a = 11.068 Å, b = 7.505 Å and c = 5.378 Å (Acta Chemica Scandinavica, 1963; COD 9012587). The relaxed volume is 0.7% smaller. In the measured cell, the relaxed fractional coordinates put every atom within 0.12 Å of its measured place."], "notes_on_the_results": {"notes": ["Relaxed CaTa₂O₆: space group Pnma, 36 atoms in the primitive cell, 12.32 Å³ per atom, 7.46 g/cm³", "Neighbours: Ca has 8 O at 2.40 to 2.52 Å. Ta has 6 O at 1.90 to 2.13 Å [TaO₆ octahedron, uneven bonds, angles 79 to 101°]. O1 has 2 Ta at 1.98 Å (151° apart) and 1 Ca at 2.45 Å. O2 has 2 Ta at 1.96 Å (138° apart) and 1 Ca at 2.40 Å. O3 has 2 Ta at 1.95 and 2.13 Å (101° apart) and 2 Ca at 2.40 and 2.51 Å. O4 has 2 Ta at 1.90 and 2.01 Å (134° apart) and 1 Ca at 2.52 Å. The shortest Ta–Ta distance is 3.16 Å, Ca–Ta 3.45 Å and Ca–Ca 3.88 Å.", "Formation energy: −3.329 eV per atom, from fcc Ca (space group Fm-3m), bcc Ta (space group Im-3m) and O₂ molecules.", "Magnetism: no moments survive from a start with parallel spins.", "Band gap (r²SCAN+D4): 4.12 eV, direct, at Γ. The valence bands are as high at a point near k = (0, 0.25, 0), to within 0.01 eV. Here k is in the reciprocal axes of the conventional cell."]}, "run_times": {"this_calculation": ["The learned potential PET-MAD, first guess at the structure, which DFT may not use (36 atoms): 13 s on 4 vCPUs (AMD EPYC).", "r²SCAN+D4 single point (36 atoms, 24 k-points, spin-polarised): 49 s on 4 vCPUs (AMD EPYC).", "r²SCAN+D4 single point (36 atoms, 96 k-points): 27 s on 16 vCPUs (Intel Xeon).", "r²SCAN+D4 relaxation (36 atoms, 24 k-points, 6 steps): 30 s on 16 vCPUs (AMD EPYC).", "r²SCAN+D4 single point with band energies, 2 runs (36 atoms, 24 k-points): 10 s (bands at 11 k-points) and 38 s (bands at 57 k-points) on 16 vCPUs (Intel Xeon).", "Together these used 32 vCPU-minutes."]}}